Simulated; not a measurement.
{"formula": "GdCu4Tl", "space_group": "F-43m", "property": "Mössbauer parameters", "of": {"nucleus": "155Gd"}, "method": {"name": "r²SCAN", "program": "dft", "known_error": "In our tests its isomer shifts missed 17 measured ones by 0.02 mm/s on average, of a range of 0.7."}, "notes": ["The parameters are for atoms at rest. Velocities are for the γ ray of 86.5 keV. The coupling is eQVzz, for the ground level's tabulated quadrupole moment Q of +1270 mb (Stone, IAEA, INDC(NDS)-0833, 2021).", "The isomer shift is against a source in SmPd₃, from the density at the nucleus by a straight line that is fitted to the measured shifts of 17 sites. Thirteen of those sites are in closely related silicides, and none is in an oxide. In our tests on three metals, Vzz was 0.4 to 1.6 times the measured one.", "Spin–orbit coupling is left out, which can move the gradients at and beside Gd and Tl. In our tests it moved some heavy elements' by next to nothing, and Bi's in Bi₂Se₃ by over half.", "The gradients are those of the magnetic state, whose order, uneven filling of the orbitals or slight distortion can give a site a gradient or an asymmetry that the structure's symmetry forbids.", "The remaining notes are on the crystal's structure and ground state.", "r²SCAN can choose the wrong magnetic order in a metal."], "caution": "The crystal's structure or ground state is in some doubt; see the notes after the results.", "structure": {"cell": {"a": 7.241}, "sites": [["Gd", "4a", 0, 0, 0], ["Cu", "16e", 0.6247, 0.6247, 0.6247], ["Tl", "4c", 0.25, 0.25, 0.25]], "relaxed_in": "r²SCAN", "starting_structure": "a calculated one from the Open Quantum Materials Database"}, "values": {"sites": {"Gd": {"isomer_shift_mm_per_s": 0.33, "quadrupole_coupling_mm_per_s": -0.01, "Vzz_1e21_V_per_m2": -0.027, "asymmetry": 0, "Vzz_axis": "along ⟨100⟩"}}}, "ground_state": {"method": "r²SCAN", "program": "dft", "energy_above_hull_meV_per_atom": 8, "magnetic_order": "antiferromagnetic"}, "notes_on_the_results": {"notes": ["No hyperfine field is given, since in our tests at Eu and Gd its contact part was 3 to 8 times the whole measured field.", "The structure's symmetry would allow no gradient at Gd, but the magnetic order, or a distortion too slight to be shown, breaks that symmetry.", "The remaining notes are on the crystal's structure and ground state.", "The ground state leaves out spin–orbit coupling, which would change its few states at the Fermi level."]}, "run_times": {"this_property": ["r²SCAN single point with electric field gradients, 2 runs (24 atoms, spin-polarised): 4.2 min (245 k-points) and 8.6 min (600 k-points) on 16 vCPUs (Intel Xeon)."]}}